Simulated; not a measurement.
{"formula": "PbCrPuO6", "space_group": "P-31c", "property": "band gap", "method": {"name": "HSE06, without phonons or spin–orbit coupling", "program": "dft", "known_error": "We have no test on such magnets, and in our tests on four magnetic dioxides of actinides HSE06 missed the measured gap by 0.3 eV on average."}, "notes": ["The least direct gap is taken within one spin.", "HSE06 can hold up moments and open a false gap in a compound that is really a metal, as many with one d electron or a mixed valence are.", "Spin–orbit coupling, which is left out, splits a partly filled f shell, and may change this gap markedly.", "The remaining notes are on the crystal's structure and ground state.", "A partly filled 5f shell has several states in r²SCAN, and a calculation can end in one that is up to 0.1 eV per atom above the lowest, with another gap and another ranking of the magnetic orders.", "r²SCAN puts the filled 5f levels of plutonium too high and the empty ones too low, so the real gap may be much wider than r²SCAN's, as it was by 1.5 to 2 eV in our tests of three dioxides.", "r²SCAN can choose the wrong magnetic order, or give one to a crystal that really has none."], "caution": "The crystal's structure or ground state is in some doubt; see the notes after the results.", "values": {"band_gap_eV": 1.74, "gap_type": "indirect, but nearly direct", "valence_top_at": "M", "conduction_bottom_at": "Γ", "least_direct_gap_eV": 1.76, "least_direct_gap_at": "Γ", "band_gap_with_spin_orbit_eV": null}, "structure": {"cell": {"a": 5.27, "c": 10.756}, "sites": [["Pb", "2b", 0, 0, 0], ["Cr", "2c", "1/3", "2/3", 0.25], ["Pu", "2d", "2/3", "1/3", 0.25], ["O", "12i", 0.0095, 0.3738, 0.1494]], "relaxed_in": "r²SCAN", "starting_structure": "a calculated one from the Alexandria database"}, "ground_state": {"method": "r²SCAN", "program": "dft", "energy_above_hull_meV_per_atom": 222, "band_gap_eV": 0.54, "band_gap_with_spin_orbit_eV": 0.39, "magnetic_order": "ferromagnetic"}, "notes_on_the_results": {"notes": ["Both edges belong to the majority spin.", "HSE06 with spin–orbit coupling isn't set up here for magnets. The change that the coupling makes in r²SCAN would leave a gap of 1.59 eV, but what it does to this partly filled shell there needn't hold in HSE06.", "The remaining notes are on the crystal's structure and ground state.", "The ground state's moments on plutonium are the spins alone, without the orbital moments that spin–orbit coupling brings. The real moments on plutonium, and their order, may be quite different, or they may vanish."]}, "run_times": {"this_property": ["HSE06 single point with band energies, 2 runs (18 atoms, 32 k-points, bands at 2 k-points, spin-polarised): 1.9 to 3.1 min each on 16 vCPUs.", "PBEsol+U single point, 2 runs (18 atoms, 12 k-points, spin-polarised): 15 to 19 s each on 4 vCPUs (Intel Xeon).", "PBEsol+U search for the lowest filling of the orbitals (18 atoms, 12 k-points, spin-polarised, light settings): 5.6 min on 4 vCPUs (Intel Xeon).", "Together these used 1.8 vCPU-hours."]}}